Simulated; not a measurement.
{"step": "Ni(tmeda)Cl2* → Ni(tmeda)Cl* + Cl*", "covered_by": "Si*, 4 in the cell, or 2.6 a nm²", "abbreviations": {"tmeda": "tetramethylethylenediamine, C6H16N2"}, "face": "NiSi(111)", "about": "Part of a network of reactions for the thermal atomic layer deposition of NiSi on itself. The slab was cut from the crystal at rev-vdW-DF2's lattice (a = 5.156, b = 3.364, c = 5.600 Å), and is 8.2 Å thick, with its lowest 57% of atoms held and Ni and Si outermost. In rev-vdW-DF2 it had the lowest surface energy, by only 1 to 3%, of 39 endings of 9 low-index faces that aren't polar, each in its smallest cell, at chemical potentials midway between those of the film's equilibria with its two neighbouring solids. In rev-vdW-DF2's tests of this slab with Cl, CO and an adatom, a finer k-mesh than the energies' moved an energy of adsorption by up to 0.01 eV (0.8%), a wider cell (where the site was the same) by 0.009 eV (0.7%), and more held layers by 0.03 eV (2.3%), where the percentages are of those energies' mean size.", "method": "Plane-wave PAW DFT in our DFT code. rev-vdW-DF2 made the structures and vibrations, from starts that learned potentials proposed, and r²SCAN+rVV10, optB88-vdW and RPBE are single points on those structures. optB88-vdW is close kin to rev-vdW-DF2, so their agreement shows little. RPBE has no dispersion, so it binds large fragments too weakly, to the slab and to each other. A star marks what is adsorbed. Energies are electronic, with no zero-point energy unless they say so. PET-MAD ran with D3 dispersion. The slab is Ni56Si64, with its lowest 68 atoms held, in a cell of 1.54 nm² by 27.5 Å, with a dipole correction. Its k-mesh is 2×2 shifted for structures and 3×3 shifted for energies, which are extrapolated from a Gaussian smearing of 0.2 eV. Each energy had a search for lower electronic states. rev-vdW-DF2's also tested for a magnet, and the other methods have spin only where it found one. In a bond or a structure the slab's atoms are marked (s) and the layer's (l), and z is from the slab's highest atom under the layer alone. Atoms count as bonded within 1.22 times the sum of their covalent radii plus 0.1 Å, and hollows of different stacking aren't told apart. Wavenumbers are with the slab held still, so by the reduced mass the stretch of a bond to one of its atoms is too low, by up to about half where that atom is much the lighter. The layer is held still too, so the stretch of a heavy atom's bond to one of its light atoms can be several times too low. The layer serves as the surface. Its atoms stay near their places in the lowest arrangement found in which all touch the slab, and none of the slab's moves by over about 1.8 Å. Each energy is taken against that layer alone. Whatever the equation names is added to the whole layer. Whether such a layer would form, or last at a process's temperature, isn't tested here. Each reactant and product is at its lowest found, in a cell of its own with the whole layer.", "the_layer_alone_in_rev-vdW-DF2": {"copies_by_their_bonds": {"Si to 2 Ni and 3 Si": 4}}, "search": "The learned potential PET-MAD began 18 scans and 40 guesses with the bonds half made, and refined the lowest. DFT tried 3 of its lowest paths, and a lower one may exist. Moves between sites are taken to be faster than the step.", "known_errors": ["Against 15 barriers of small molecules on Ru, Rh, Ir and NiAl, derived from measurements (three are those of functionals that match molecular beams, one of them RPBE), the mean absolute error was 0.41 eV (46% of the mean size) in rev-vdW-DF2, 0.50 (55%) in r²SCAN+rVV10, 0.35 (39%) in optB88-vdW and 0.16 (18%) in RPBE. On average rev-vdW-DF2 put the 7 from the gas 0.56 eV (77%) too low, the 5 splittings on the surface 0.29 eV (31%) too low and the 3 recombinations 0.28 eV (22%) too high. In rev-vdW-DF2, 29 differences between them of over 0.2 eV (0.87 on average) were 58% off, and 86% had the right sign. So rev-vdW-DF2 missed our pass mark (0.2 eV and 25%, with differences under 50% off and 85% right in sign). RPBE met it. Trends between faces are barely tested. No measured case had a halogen, a precursor or a large ligand, or was on Mo or a silicide.", "In all 26 whole reactions that were checked against tabulated enthalpies (of metal halides, carbonyls and RuO₄), all four methods put the way from the gaseous precursor to the film too far uphill, by a mean 1.6 to 1.9 eV a molecule (47% to 57% of the mean size). Their spread doesn't show this error, and how it's shared among the steps is unknown.", "That check is of clean faces. Among spectators only two values were checked, water's binding among O on Ru and CO's barrier to burning among O on Rh (with 0.44 of a layer, against the measured 0.5), and the mean absolute error was 0.18 eV (20% of the mean size) in rev-vdW-DF2, 0.33 (37%) in r²SCAN+rVV10, 0.18 (21%) in optB88-vdW and 0.27 (30%) in RPBE. These are too few for a pass.", "A lower arrangement may exist. A fragment that is no step's reactant has seldom had such a start.", "Of 161 random states and tops on covered faces, a search twice as long from another seed found one lower by over 0.1 eV for 29 (18%), by 1.12 eV at most, and only a higher one for 25. It found one for 1 of the 2 that had none.", "In 14 random cases with no spin in the narrower cells, VASP's r²SCAN+rVV10 gave the saddles' heights over their two ends within 0.008 eV of this program's on average (1.0% of their mean size), and 0.04 eV at worst."], "outcome": "The top is a saddle that was converged on DFT's forces, with a negative curvature along its mode. DFT relaxations from its two sides gave the structures before and after it. Those could stop at 0.05 eV/Å, so either may be a shelf and no true minimum.", "top_above_the_reactants_eV": {"covered": {"rev-vdW-DF2": 0.19, "r²SCAN+rVV10": 0.2, "optB88-vdW": 0.17, "RPBE": 0.36, "range": "0.19 eV, 83% of their mean size (0.03 eV without RPBE)"}, "clean": {"rev-vdW-DF2": 0.11, "r²SCAN+rVV10": 0.17, "optB88-vdW": 0.11, "RPBE": 0.06}}, "top_above_the_free_molecule_eV": {"covered": {"rev-vdW-DF2": -1.71, "r²SCAN+rVV10": -1.34, "optB88-vdW": -1.85, "RPBE": 0.17, "range": "2.02 eV, 159% of their mean size (0.51 eV without RPBE)", "signs": "differ, but only by RPBE's"}, "clean": {"rev-vdW-DF2": -2.1, "r²SCAN+rVV10": -2.01, "optB88-vdW": -2.24, "RPBE": -0.44}}, "rise_of_the_top_from_the_clean_face_eV": {"rev-vdW-DF2": 0.39, "r²SCAN+rVV10": 0.67, "optB88-vdW": 0.39, "RPBE": 0.61, "range": "0.28 eV, 54% of their mean size (0.28 eV without RPBE)", "signs": "agree"}, "rates": {"about": "By transition-state theory, at kT/h over the highest in free energy of the top and the two sides, with no tunnelling, diffusion or count of equivalent paths. Where two fragments meet, a constant is per site, and is to be multiplied by both coverages. The adsorbate's atoms vibrate harmonically on a rigid slab, with imaginary modes and those under 50 cm⁻¹ raised to that, which understates the entropy of what is loosely bound. They leave out the layer's own vibrations and the entropy of its arrangements. The products apart have no energy here, so no rise to them is counted.", "°C": [200, 300, 400], "forward": {"rev-vdW-DF2_zero_point_change_to_the_top_eV": 0.0, "rev-vdW-DF2_prefactor_over_the_top_at_300_°C_per_s": "2.0e+12", "log10_rate_constant_per_s": {"rev-vdW-DF2": [10.2, 10.6, 10.9], "r²SCAN+rVV10": [10.2, 10.5, 10.8], "optB88-vdW": [10.4, 10.8, 11.0], "RPBE": [8.5, 9.2, 9.6], "range": [1.9, 1.6, 1.4], "range_without_RPBE": [0.2, 0.3, 0.2]}}, "from_the_gas": {"about": "Of an ideal gas that is trapped at every collision, and then either leaves or takes this step, on 15 sites a nm².", "collisions_per_site_and_s_at_10_Pa": [5200.0, 4700.0, 4300.0], "log10_chance_per_collision": {"rev-vdW-DF2": [0.0, 0.0, 0.0], "r²SCAN+rVV10": [0.0, 0.0, 0.0], "optB88-vdW": [0.0, 0.0, 0.0], "RPBE": [-7.3, -6.8, -6.4], "range": [7.3, 6.8, 6.4], "range_without_RPBE": [0.0, 0.0, 0.0]}}}, "in_rev-vdW-DF2": {"apart": {"Ni(tmeda)Cl2*": "Ni to 1 Si; Cl to 1 Si; Cl to 1 Ni"}, "along_the_path": {"before": {"eV_against_the_top_on_the_structures_mesh": -0.19, "parting_Ni1–Cl27_Å": 2.25, "bonded": "Ni to 1 Si; Cl to 1 Si; Cl to 1 Ni"}, "top": {"eV_against_the_top_on_the_structures_mesh": 0.0, "parting_Ni1–Cl27_Å": 3.08, "bonded": "Ni to 2 Si; Cl to 1 Si; Cl to 1 Ni"}, "after": {"eV_against_the_top_on_the_structures_mesh": -1.34, "parting_Ni1–Cl27_Å": 4.37, "bonded": "Ni to 1 Ni and 3 Si; N to 1 Si; Cl to 1 Si (×2)"}}, "at_the_top": {"bonds_to_the_slab_Å": {"Ni1–Si(l)": [2.2], "Ni1–Si(s)": [2.35], "Cl26–Si(s)": [2.26], "Cl27–Ni(s)": [2.35]}, "own_bonds_Å": {"Ni1–N6": 2.16, "C2–N6": 1.48, "N6–C7": 1.48, "N6–C11": 1.48, "C11–C14": 1.52, "Ni1–N17": 2.16, "C14–N17": 1.48, "N17–C18": 1.48, "N17–C22": 1.48, "Ni1–Cl26": 2.52}, "bader_charge_e": -0.82, "bader_charges_e": {"Ni1": 0.27, "C2": 0.29, "N6": -0.94, "C7": 0.29, "C11": 0.31, "C14": 0.31, "N17": -0.93, "C18": 0.3, "C22": 0.29, "Cl26": -0.68, "Cl27": -0.58}, "work_function_eV": {"the_layer_alone": 4.86, "with_it": 3.73}, "moment_of_the_cell_μB": 0.44, "wavenumbers_cm-1": "59i 50 59 64 66 88 93 113 122 132 157 189 200 206 217 224 235 249 263 275 285 302 318 376 382 442 445 457 484 577 763 788 919 940 987 991 1004 1028 1045 1082 1085 1103 1146 1170 1191 1223 1228 1266 1268 1332 1366 1388 1390 1410 1419 1424 1426 1433 1437 1441 1445 1448 1453 1455 1457 2881 2885 2890 2891 2894 2898 2981 2991 2993 3001 3006 3007 3047 3050 3059 3067", "structure_Å": "Ni1 0.00 0.00 2.14; C2 2.06 2.05 3.21; H3 2.07 2.58 2.25; H4 2.37 2.76 4.00; H5 2.77 1.22 3.16; N6 0.70 1.55 3.47; C7 -0.19 2.73 3.51; H8 -1.23 2.44 3.70; H9 -0.17 3.23 2.53; H10 0.15 3.45 4.28; C11 0.68 0.86 4.78; H12 0.76 1.60 5.61; H13 1.56 0.21 4.83; C14 -0.59 0.04 4.95; H15 -1.48 0.68 4.85; H16 -0.62 -0.41 5.97; N17 -0.68 -1.02 3.92; C18 0.21 -2.16 4.26; H19 -0.16 -2.65 5.18; H20 1.24 -1.82 4.42; H21 0.20 -2.88 3.43; C22 -2.06 -1.54 3.86; H23 -2.75 -0.74 3.55; H24 -2.11 -2.35 3.12; H25 -2.36 -1.94 4.85; Cl26 2.28 -1.08 2.05; Cl27 -2.81 1.25 2.01; Si(s) 0.35 0.55 -0.12; Si(l) -0.97 -1.30 0.65; Si(s) 2.51 -1.13 -0.20; Ni(s) -2.52 0.79 -0.28"}}, "notes": ["Each method takes the free molecule at its own lowest spin, with 0 unpaired electrons in rev-vdW-DF2, but 2 in r²SCAN+rVV10 and 2 in RPBE. On the surface they all began from rev-vdW-DF2's spin, so one that favours another may bind it too weakly, by up to several tenths of an eV.", "Past the top further bonds part, to give Ni(tmeda)* + 2 Cl*, so the path doesn't end at the equation's products.", "The two faces' tops are bound in unlike ways, so their difference includes a change of path."], "doubts": ["Some of these results are doubtful; see the notes after them."], "notes_on_the_results": {"doubts": ["In rev-vdW-DF2 1 of 4 starts of Ni(tmeda)Cl2* didn't stay as they were. The lowest of those became Ni(tmeda)* + 2 Cl*, 0.85 eV below the given state, which may be short-lived.", "On PET-MAD 17 of 112 starts of Ni(tmeda)Cl2* on the clean face broke up, so it may split as it lands. Its state is only the lowest that stayed whole.", "The top moves an atom of the slab or the layer by 0.79 Å, so it doesn't simply lie on the face as that was cut."]}, "run_times": ["a search for a fragment's layers with the learned potential PET-MAD (148 atoms): 4,664 s on 16 vCPUs (AMD EPYC).", "anneals by molecular dynamics, and relaxations with a learned potential, and not DFT (124 atoms): 151 s on one shared H100.", "relaxations with a learned potential, and not DFT (124 atoms): 2 s on one shared H100.", "rev-vdW-DF2 relaxation of a slab in our DFT code, 3 runs (124 atoms): 120 to 141 s each on 16 vCPUs (AMD EPYC).", "rev-vdW-DF2 single point on a slab in our DFT code, with a search for lower electronic states, 3 runs (124 atoms): 51 to 592 s each on 16 vCPUs (AMD EPYC).", "a search for a fragment's poses with the learned potential PET-MAD (151 atoms): 4,118 s on 16 vCPUs (Intel Xeon).", "a search for a step's saddles with the learned potential PET-MAD (151 atoms): 3,260 s on 16 vCPUs (Intel Xeon).", "rev-vdW-DF2 search for a saddle and its ends in our DFT code, with the learned potential PET-MAD choosing the steps (151 atoms): 19,112 s on 16 vCPUs (Intel Xeon).", "r²SCAN+rVV10 single point on a slab in our DFT code, with a search for lower electronic states (124 atoms): 375 s on 16 vCPUs (AMD EPYC).", "optB88-vdW single point on a slab in our DFT code, with a search for lower electronic states (124 atoms): 151 s on 16 vCPUs (AMD EPYC).", "RPBE single point on a slab in our DFT code, with a search for lower electronic states (124 atoms): 109 s on 16 vCPUs (AMD EPYC).", "rev-vdW-DF2 single point on a slab in our DFT code, with a search for lower electronic states (151 atoms): 247 s on 32 vCPUs (AMD EPYC).", "r²SCAN+rVV10 single point on a slab in our DFT code, with a search for lower electronic states (151 atoms): 554 s on 32 vCPUs (Intel Xeon).", "optB88-vdW single point on a slab in our DFT code, with a search for lower electronic states (151 atoms): 951 s on 32 vCPUs (Intel Xeon).", "RPBE single point on a slab in our DFT code, with a search for lower electronic states (151 atoms): 227 s on 32 vCPUs (AMD EPYC).", "rev-vdW-DF2 force constants of an adsorbate by finite differences in our DFT code, 5 runs (151 atoms): 1,462 to 2,991 s each on 16 vCPUs (AMD EPYC, Intel Xeon)."]}